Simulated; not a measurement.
{"formula": "CsK3ZnBi2", "space_group": "P6_3/mmc", "property": "Bader charges", "method": {"name": "r²SCAN+rVV10, with Bader's analysis of the density", "program": "our DFT code", "known_error": "In our tests on over 100 crystals, our DFT code's and VASP's mean charges of an element differed by 0.01 e in the median, and by about 0.3 e at most, in perchlorates, where our DFT code's match a calculation with all the electrons."}, "notes": ["A Bader charge is not an oxidation state: in a salt it's usually smaller, and in an alloy it also counts how the atoms share the space.", "Our own script averages the atoms' charges, and gives any maximum of the density on a bond between two like atoms of a non-metal or metalloid to those atoms.", "The values leave out spin–orbit coupling.", "The remaining notes are on the crystal's structure and ground state.", "The ground state's two gaps alone don't show whether spin–orbit coupling has inverted the bands.", "Without spin–orbit coupling, the gap in r²SCAN+rVV10 of a compound of Pb, Bi or Po can be far wider than the real one, as it is in PbTe and Bi₂Te₃.", "With spin–orbit coupling a gap in r²SCAN+rVV10 is usually too narrow, unless the bands are inverted, so it needn't be nearer the real one than the gap without."], "structure": {"cell": {"a": 6.214, "c": 17.631}, "sites": [["Cs", "2b", 0, 0, 0.25], ["K", "2a", 0, 0, 0], ["K", "4f", "1/3", "2/3", 0.5978], ["Zn", "2c", "1/3", "2/3", 0.25], ["Bi", "4f", "1/3", "2/3", 0.105]], "relaxed_in": "r²SCAN+rVV10", "starting_structure": "a calculated one, made by putting other elements into a structure from the Materials Project or the Crystallography Open Database and relaxing it with the learned potential PET-OMat"}, "values": {"mean_charges_e": {"Cs": 0.67, "K": 0.74, "Zn": -0.09, "Bi": -1.4}, "mean_basin_volumes_Å3": {"Cs": 45.5, "K": 26.2, "Zn": 31.1, "Bi": 67.8}}, "ground_state": {"method": "r²SCAN+rVV10", "program": "our DFT code", "energy_above_hull_meV_per_atom": 0, "magnetic_order": "none"}, "run_times": {"this_property": ["Our DFT code, r²SCAN+rVV10 single point with Bader charges (14 atoms, 108 k-points): 74 s on 4 vCPUs (Intel Xeon)."]}}